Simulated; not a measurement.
{"formula": "Na4Pd3IrO8", "space_group": "C2/m", "property": "electric field gradients and quadrupole couplings", "method": {"name": "r²SCAN", "program": "dft", "known_error": "These runs use the DFT code's usual PAW data, as the ground state did."}, "notes": ["The gradients are for atoms at rest. Vzz is the tensor's principal value of largest size. A coupling is the size of eQVzz/h, for the isotope's tabulated quadrupole moment Q (Stone, IAEA, INDC(NDS)-0833, 2021). A site's number counts its element's sites in the structure's order.", "Spin–orbit coupling is left out, which can move the gradients at and beside Ir. In our tests it moved some heavy elements' by next to nothing, and Bi's in Bi₂Se₃ by over half.", "The gradients are those of the magnetic state, whose order, uneven filling of the orbitals or slight distortion can give a site a gradient or an asymmetry that the structure's symmetry forbids. Where it makes a site's atoms differ, the largest is given. An NQR line leaves out the hyperfine field of that order, which would split it.", "The gradient at Ir depends on how its open d shell is filled, which spin–orbit coupling, left out here, can change. In our tests on four salts of Fe with nearly degenerate d orbitals, the splittings were mostly 1.6 to 3 times too large.", "The remaining notes are on the crystal's structure and ground state.", "Without a U, r²SCAN can turn an insulating oxide or halide with moments into a metal.", "The magnetic orders were compared without spin–orbit coupling, which is strong on Ir, and can change which is lowest.", "r²SCAN can give a metal moments that are too large, or that the real one lacks, and can choose the wrong order."], "caution": "Some of these results are doubtful; see the notes after them.", "structure": {"cell": {"a": 11.686, "b": 6.05, "c": 5.98, "beta": 115.54}, "sites": [["Na", "2a", 0, 0, 0], ["Na", "2b", 0, 0.5, 0], ["Na", "4f", 0.25, 0.25, 0.5], ["Pd", "2c", 0, 0, 0.5], ["Pd", "4e", 0.25, 0.25, 0], ["Ir", "2d", 0, 0.5, 0.5], ["O", "4i", 0.1908, 0, 0.7488], ["O", "4i", 0.319, 0, 0.2541], ["O", "8j", 0.0355, 0.2499, 0.3155]], "relaxed_in": "r²SCAN", "starting_structure": "a calculated one from the Alexandria database"}, "values": {"sites": {"Na1": {"Vzz_1e21_V_per_m2": 2.36, "asymmetry": 0.12, "isotope": "23Na", "quadrupole_coupling_size_MHz": 5.93, "highest_NQR_line_MHz": 2.97}, "Na2": {"Vzz_1e21_V_per_m2": 2.22, "asymmetry": 0.05, "isotope": "23Na", "quadrupole_coupling_size_MHz": 5.58, "highest_NQR_line_MHz": 2.79}, "Na3": {"Vzz_1e21_V_per_m2": -2.32, "asymmetry": 0.48, "isotope": "23Na", "quadrupole_coupling_size_MHz": 5.83, "highest_NQR_line_MHz": 3.03}, "Pd1": {"Vzz_1e21_V_per_m2": null}, "Pd2": {"Vzz_1e21_V_per_m2": null}, "Ir": {"Vzz_1e21_V_per_m2": -33.3, "asymmetry": 0.33, "Vzz_axis": "along b", "isotope": "191Ir", "quadrupole_coupling_size_MHz": 657, "highest_NQR_line_MHz": 335}, "O1": {"Vzz_1e21_V_per_m2": -7.4, "asymmetry": 0.85, "isotope": "17O", "quadrupole_coupling_size_MHz": 4.58, "highest_NQR_line_MHz": 1.24}, "O2": {"Vzz_1e21_V_per_m2": -6.82, "asymmetry": 0.74, "isotope": "17O", "quadrupole_coupling_size_MHz": 4.22, "highest_NQR_line_MHz": 1.17}, "O3": {"Vzz_1e21_V_per_m2": -11.3, "asymmetry": 0.49, "isotope": "17O", "quadrupole_coupling_size_MHz": 7.0, "highest_NQR_line_MHz": 2.01}}}, "ground_state": {"method": "r²SCAN", "program": "dft", "energy_above_hull_meV_per_atom": 58, "magnetic_order": "ferromagnetic", "kind_of_order_is_decided_in_this_method": false}, "notes_on_the_results": {"notes": ["In 10²¹ V/m², Vzz comes out as +4.29 (asymmetry 0.08) at Pd1 and −11.0 (asymmetry 0.30) at Pd2. That isn't given as a value, since it's what is left of large parts that cancel, on which our codes have disagreed.", "By Löwdin's projections in the DFT code, Ir's d orbitals hold 7.00 electrons, and dxy + dx²−y² − (dxz + dyz)/2 − dz² is −0.29, with z along the axis of Vzz. These counts move charge from anions to cations, so they compare only between sites with like neighbours, and to about 0.03 electron. A positive imbalance makes Vzz more positive, but uneven p orbitals, which aren't counted, often outweigh it.", "The gradient at Ir is less sure than the known error says.", "At Na1, Na2, Na3, O1, O2 and O3, a coarser mesh of k-points may change the gradient by up to a quarter, or by 0.04 × 10²¹ V/m² where it is small.", "Where the asymmetry is near 1, Vzz's sign and axis say little.", "The remaining notes are on the crystal's structure and ground state.", "The magnetic order is undecided, since the lowest states are too close to rank with confidence.", "We don't give the band gap with spin–orbit coupling, which is in doubt."]}, "run_times": {"this_property": ["r²SCAN single point with electric field gradients (16 atoms, 1,056 k-points, spin-polarised): 2.2 min on 16 vCPUs (Intel Xeon).", "r²SCAN single point with electric field gradients on a coarser k-mesh as a check (16 atoms, 448 k-points, spin-polarised): 98 s on 16 vCPUs (Intel Xeon).", "r²SCAN single point (16 atoms, 512 k-points, spin-polarised): 86 s on 16 vCPUs (Intel Xeon).", "Together these used 84 vCPU-minutes."]}}